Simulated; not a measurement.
{"formula": "C8H10Br2MnN4O2", "space_group": "C2/c", "property": "refractive index and optical absorption", "method": {"name": "r²SCAN+rVV10 by independent particles, moved to HSE06's gap, without excitons, local fields, phonons or spin–orbit coupling", "program": "dft", "known_error": "We have no test on magnets, and in our tests on 54 other crystals with direct gaps over 1.2 eV, it missed the refractive index measured below the gap by 3% on average."}, "notes": ["In a magnet one shift for all transitions is crude, and those within an ion's own shell, which colour many such crystals, are missing. Local fields would lower the index and the absorption most for light polarised perpendicular to its chains.", "The onsets share the error of HSE06's gap. We have no test on such magnets, and in our tests on 44 magnetic insulators of 3d metals HSE06 missed the measured gap by 0.7 eV on average.", "Coordinates of k are in the reciprocal axes of the conventional cell.", "The remaining notes are on the crystal's structure and ground state.", "Without a U, the gap in r²SCAN+rVV10 of a compound with moments on an open d shell can be several times too narrow.", "r²SCAN+rVV10 can choose the wrong magnetic order, or give one to a crystal that really has none."], "structure": {"cell": {"a": 17.732, "b": 8.111, "c": 10.029, "beta": 123.63}, "sites": [["Mn", "4e", 0, 0.2083, 0.25], ["C", "8f", 0.044, 0.0356, 0.0242], ["C", "8f", 0.1607, 0.209, 0.1869], ["C", "8f", 0.1618, 0.0445, 0.9936], ["C", "8f", 0.2051, 0.1594, 0.1155], ["O", "8f", 0.0779, 0.2575, 0.7104], ["N", "8f", 0.0807, 0.0167, 0.4469], ["N", "8f", 0.0805, 0.146, 0.143], ["H", "8f", 0.0742, 0.3382, 0.7781], ["H", "8f", 0.0806, 0.3246, 0.6327], ["H", "8f", 0.1892, 0.2994, 0.2826], ["H", "8f", 0.1924, -0.0006, 0.9324], ["H", "8f", 0.2286, 0.2924, 0.8453], ["Br", "8f", 0.1172, 0.4244, 0.4526]], "relaxed_in": "r²SCAN+rVV10", "starting_structure": "a measured one from the Crystallography Open Database"}, "values": {"refractive_index_at_long_wavelengths": 1.8, "electronic_permittivity": 3.24, "refractive_index_at_589_nm": 1.86, "refractive_index_at_589_nm_by_polarisation": {"along b": 1.81, "nearly perpendicular to the ab plane": 1.81, "at 6° from a": 1.94}, "birefringence_at_long_wavelengths": 0.125, "birefringence_at_589_nm": 0.13, "abbe_number": 14, "onset_of_direct_absorption_at_1_per_μm_eV": 2.76, "onset_above_band_gap_eV": 0.01, "onset_of_direct_absorption_at_10_per_μm_eV": 4.26, "direct_absorption_at_589_nm_per_μm": 0, "efficiency_of_an_ideal_solar_cell_0.5_μm_thick_by_direct_absorption_percent": 6.5}, "ground_state": {"method": "r²SCAN+rVV10", "program": "dft", "energy_above_hull_meV_per_atom": 198, "magnetic_order": "antiferromagnetic"}, "notes_on_the_results": {"notes": ["Every transition is moved up by 1.30 eV, which makes the least direct gap 2.76 eV, as in HSE06. That is also its band gap.", "The transition across r²SCAN+rVV10's least direct gap, at the zone-boundary point k = (1, 0, −0.5), is weak: its Kane energy 2|p|²/m is 0.04 eV, as a mean over polarisations. No transition at that point up to 3.0 eV higher has a mean Kane energy of 1 eV.", "Some polarisation reaches 1 per μm at 2.76 eV, and at 2.84 eV all of them do, a spread of 0.08 eV. The first polarisation lies along b and the last at 16° from c, 90° apart.", "Up to 10 eV, the mean ε₂, smoothed, has 6 peaks, of which the lowest in energy and the most prominent are 0.40 at 2.9 eV, 2.8 at 5.8 eV, 3.0 at 7.3 eV and 2.3 at 7.9 eV.", "Sunlight (AM1.5G) offers 3.5 mA/cm² above the band gap of 2.75 eV, of which a film 500 nm thick on a mirror, with no reflection at its front, absorbs 2.9. With only the radiative loss of a perfect absorber with that gap, a film's efficiency would be 6.5%."]}, "run_times": {"this_property": ["HSE06 single point with band energies (54 atoms, 16 k-points, bands at 3 k-points, spin-polarised): 1.8 min on 32 vCPUs (AMD EPYC).", "r²SCAN+rVV10 single point with independent-particle optics, 2 runs (54 atoms, 72 k-points, spin-polarised): 2.6 min (1 k-point for the optics, 76 empty bands) and 35 min (149 empty bands) on 16 vCPUs (AMD EPYC).", "Together these used 11 vCPU-hours."]}}